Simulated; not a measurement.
{"formula": "BaNiIr2", "space_group": "R3m", "property": "band gap", "method": {"name": "HSE06, without phonons or spin–orbit coupling", "program": "dft", "known_error": "In our tests HSE06 closed several narrow gaps, of up to 0.3 eV, and an optical one of 0.75 eV. A zero can also be false where the real crystal has a lower symmetry."}, "notes": ["The remaining notes are on the crystal's structure and ground state.", "The magnetic orders were compared without spin–orbit coupling, which is strong on Ir, and can change which is lowest.", "r²SCAN can give a metal moments that are too large, or that the real one lacks, and can choose the wrong order."], "caution": "The crystal's structure or ground state is in some doubt; see the notes after the results.", "values": {"band_gap_eV": 0.0}, "structure": {"cell": {"a": 4.337, "c": 16.665}, "sites": [["Ba", "3a", 0, 0, 0], ["Ni", "3a", 0, 0, 0.1806], ["Ir", "3a", 0, 0, 0.4926], ["Ir", "3a", 0, 0, 0.8164]], "relaxed_in": "r²SCAN", "starting_structure": "a calculated one from the Alexandria database"}, "ground_state": {"method": "r²SCAN", "program": "dft", "energy_above_hull_meV_per_atom": 65, "band_gap_eV": 0.0, "band_gap_with_spin_orbit_eV": 0.0, "magnetic_order": "antiferromagnetic", "kind_of_order_is_decided_in_this_method": false}, "notes_on_the_results": {"notes": ["The remaining notes are on the crystal's structure and ground state.", "The magnetic order is undecided, since the lowest states are too close to rank with confidence."]}, "run_times": {"this_property": ["HSE06 single point with band energies (8 atoms, 100 k-points, bands at 7 k-points, spin-polarised): 2.9 h on 16 vCPUs (AMD EPYC).", "HSE06 single point (8 atoms, 100 k-points, spin-polarised): 2.3 h on 16 vCPUs (AMD EPYC).", "Together these used 84 vCPU-hours."]}}